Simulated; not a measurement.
{"formula": "Mg3Ir2In", "space_group": "Cmmm", "property": "relaxed structure and formation energy", "method": {"name": "r²SCAN", "program": "our DFT code", "known_error": "On alloys and other crystals with few anions or none in our tests, it missed measured formation enthalpies by 0.05 eV per atom and volumes by 1.5% on average. Its competing phases and elements may have used any of our builds. Put on one zero, their energies agreed within 0.13 meV per atom in nine of ten, but about one magnetic run in fifty ended in another state."}, "notes": ["A learned potential took the relaxation's first steps, and DFT finished it. No distortion of lower symmetry was looked for, except any that an order of spins or orbitals brings, so the crystal may be unstable against one.", "The values with spin–orbit coupling rest on a further run, with no atom moved. All the others leave it out. In our tests on six compounds, our DFT code and VASP differed by 0.01 eV per atom on average in the coupling's effect on the formation energy.", "The hull is built from a list of measured and predicted phases of these elements, in the same method. Most of those were relaxed by a learned potential and then loosely by DFT, which in a few left the potential's cell as it was.", "In our tests the cohesive energies of 22 transition metals missed by 0.4 eV per atom on average, and a compound carries its elements' errors in proportion.", "The states at the Fermi level are averaged over about 0.1 eV.", "A label such as Mg1 counts that element's sites, in the structure's order.", "The formation energy is relative to hcp Mg, fcc Ir and tetragonal In.", "Our list of phases has no other structure of this formula, so none was compared."], "values": {"formation_energy_eV_per_atom": -0.289, "energy_above_hull_meV_per_atom": 101, "cohesive_energy_eV_per_atom": 3.92, "band_gap_eV": 0.0, "states_at_fermi_level_per_eV_per_atom": 0.28, "unenhanced_sommerfeld_coefficient_mJ_per_K2_per_mol_of_atoms": 0.65, "density_g_per_cm3": 9.59, "volume_Å3_per_atom": 16.51, "magnetic_order": "none", "formation_energy_with_spin_orbit_eV_per_atom": -0.273, "band_gap_with_spin_orbit_eV": 0.0, "states_at_fermi_level_with_spin_orbit_per_eV_per_atom": 0.29, "dimensions_of_bonding": 3, "is_polar": false, "nearest_neighbours_Å": {"Mg–Ir": 2.72, "Mg–In": 2.86}, "neighbours": {"Mg1": "4 Ir at 2.78 Å, 4 In at 2.86 Å and 4 Mg at 3.02 Å [cuboctahedron]", "Mg2": "6 Ir (2 at 2.72 and 4 at 2.87 Å), 4 Mg (2 at 2.73 and 2 at 3.02 Å) and 2 In at 2.91 Å [cuboctahedron]", "Ir": "8 Mg (2 at 2.72, 2 at 2.78 and 4 at 2.87 Å), 2 In at 2.90 Å and 2 Ir at 2.96 Å [cuboctahedron]", "In": "8 Mg (4 at 2.86 and 4 at 2.91 Å) and 4 Ir at 2.90 Å [cuboctahedron]"}, "shortest_distances_of_other_pairs_Å": {"In–In": 3.88}, "lowest_mixture_of_other_formulas": [{"formula": "MgIrIn", "space_group": "P4_2/mmc", "share_of_atoms": 0.5, "formation_energy_eV_per_atom": -0.412, "structure_is_by_analogy": true}, {"formula": "Mg3Ir", "space_group": "P6_3cm", "share_of_atoms": 0.333, "formation_energy_eV_per_atom": -0.35, "structure_is_from": "the Materials Project"}, {"formula": "MgIr", "space_group": "Cmce", "share_of_atoms": 0.167, "formation_energy_eV_per_atom": -0.401, "structure_is_from": "the Materials Project"}], "energy_above_that_mixture_meV_per_atom": 101}, "structure": {"cell": {"a": 4.207, "b": 12.126, "c": 3.883}, "sites": [["Mg", "2a", 0, 0, 0], ["Mg", "4i", 0, 0.3215, 0], ["Ir", "4j", 0, 0.1641, 0.5], ["In", "2c", 0.5, 0, 0.5]], "relaxed_in": "r²SCAN", "before_relaxation": {"source": "a calculated one from the Alexandria database", "space_group": "Cmmm", "cell": {"a": 4.233, "b": 12.199, "c": 3.938}, "sites": [["Mg", "2a", 0, 0, 0], ["Mg", "4i", 0, 0.3214, 0], ["Ir", "4j", 0, 0.1637, 0.5], ["In", "2c", 0.5, 0, 0.5]]}}, "notes_on_the_results": {"notes": ["No lower state came from starting with parallel spins."]}, "run_times": {"relaxation_and_ground_state": ["The learned potential PET-MAD, first guess at the structure, which DFT may not use (6 atoms): 14 s on 4 vCPUs (AMD EPYC).", "Our DFT code, r²SCAN single point, 5 runs (6 atoms): from 9 s (120 k-points, spin-polarised) to 28 s (880 k-points) on 4 vCPUs (Intel Xeon), summing to 82 s.", "Our DFT code, r²SCAN relaxation (6 atoms, 378 k-points, 6 steps): 30 s on 4 vCPUs (Intel Xeon).", "Our DFT code, r²SCAN relaxation (6 atoms, 880 k-points, 4 steps): 12 s on 16 vCPUs (Intel Xeon).", "Our DFT code, r²SCAN single point with band energies (6 atoms, 448 k-points, bands at 352 k-points): 7 s on 16 vCPUs (Intel Xeon).", "Our DFT code, r²SCAN single point with density of states (6 atoms, 192 k-points, 1,536-point k-mesh for the density of states): 20 s on 4 vCPUs (Intel Xeon).", "Our DFT code, r²SCAN+SOC single point with density of states (6 atoms, 192 k-points, 1,536-point k-mesh for the density of states): 16 s on 16 vCPUs (Intel Xeon).", "Together these used 19 vCPU-minutes."]}}